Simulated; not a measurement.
{"formula": "Ba2V2O7", "space_group": "P-1", "property": "core-level shift in X-ray photoemission", "of": {"line": "V 2p", "reference": "vanadium, in space group 229"}, "method": {"name": "r²SCAN without spin–orbit coupling, with a core electron taken out of one atom in a supercell of 88 atoms, and the valence electrons relaxed (ΔSCF). Our own script subtracts the reference crystal's result", "program": "VASP 6.6.1, with our DFT code and pydefect 0.10.1 for a charged supercell's images", "known_error": "In our tests on 16 lines of oxides with a gap, 11 shifts were 0.4 to 1.5 eV above the measured ones, by 1.1 on average, and the others, which were Ti's and those of the narrow-gap Bi₂O₂Se, were up to 0.8 below them."}, "notes": ["The hole leaves the supercell charged. The screening part includes a correction of +0.52 eV for its periodic images, with the electrons' permittivity of 3.3 to 3.5 that our DFT code gives in r²SCAN.", "Counted from the valence band's top, as the known error's measurements of such crystals are too, a shift tells as much of that top as of the atom's charge. Counted from the Fermi level, as most spectra are, the line would lie higher by up to that top's real distance from the conduction band. The top is r²SCAN's, whose error differs between kinds of state, so a small shift between two crystals with unlike tops may be the functional's.", "The sites of V are numbered as the structure lists them, and a value without a site is the mean over its atoms.", "A positive shift is a higher binding energy than the reference's. The initial-state part is from the level's depth in the ground state, and the screening part is positive where the hole is screened less well than in the reference. Satellites, vibrations and surfaces are left out.", "The level's depth is from the crystal's own cell, and the screening part from two runs of the supercell with the same settings, with the hole and without. There the hole's atom is a species of its own, and the others may have softer PAW files.", "The reference was calculated at its measured structure.", "The remaining notes are on the crystal's structure and ground state.", "In our tests on thirteen oxides of pentavalent V, the gap in r²SCAN was from 13% narrower than the measured one to 30% wider, and more often wider."], "caution": "The crystal's structure or ground state is in some doubt; see the notes after the results.", "structure": {"cell": {"a": 7.337, "b": 7.343, "c": 13.572, "alpha": 80.78, "beta": 87.63, "gamma": 89.58}, "sites": [["Ba", "2i", 0.0863, 0.3308, 0.1576], ["Ba", "2i", 0.229, 0.741, 0.345], ["Ba", "2i", 0.3303, 0.2845, 0.8582], ["Ba", "2i", 0.3604, 0.8704, 0.6416], ["V", "2i", 0.1575, 0.8092, 0.0842], ["V", "2i", 0.172, 0.1962, 0.4134], ["V", "2i", 0.23, 0.4011, 0.6036], ["V", "2i", 0.433, 0.8026, 0.8942], ["O", "2i", 0.0049, 0.3233, 0.9541], ["O", "2i", 0.0078, 0.1196, 0.3478], ["O", "2i", 0.0563, 0.9517, 0.1535], ["O", "2i", 0.0911, 0.2853, 0.5249], ["O", "2i", 0.0935, 0.4419, 0.701], ["O", "2i", 0.2912, 0.6626, 0.1586], ["O", "2i", 0.2951, 0.3526, 0.3358], ["O", "2i", 0.2977, 0.9228, 0.9782], ["O", "2i", 0.2992, 0.6676, 0.8361], ["O", "2i", 0.3147, 0.0165, 0.4473], ["O", "2i", 0.3127, 0.598, 0.5393], ["O", "2i", 0.3975, 0.2603, 0.6536], ["O", "2i", 0.3973, 0.3173, 0.0477], ["O", "2i", 0.4803, 0.0331, 0.1957]], "relaxed_in": "r²SCAN", "starting_structure": "a calculated one from the Materials Project"}, "values": {"binding_energy_from_the_valence_band_top_eV": 514.18, "binding_energy_shift_eV": 2.08, "initial_state_part_eV": -0.23, "screening_part_eV": 2.31, "binding_energy_from_the_valence_band_top_by_site_eV": {"V1": 514.15, "V2": 514.28, "V3": 514.13, "V4": 514.14}, "binding_energy_shift_by_site_eV": {"V1": 2.05, "V2": 2.18, "V3": 2.03, "V4": 2.04}, "initial_state_part_by_site_eV": {"V1": -0.26, "V2": -0.14, "V3": -0.26, "V4": -0.26}, "screening_part_by_site_eV": {"V1": 2.31, "V2": 2.32, "V3": 2.3, "V4": 2.29}, "counted_from": "the valence band's top", "reference_counted_from": "the Fermi level"}, "ground_state": {"method": "r²SCAN", "program": "our DFT code", "energy_above_hull_meV_per_atom": 0, "magnetic_order": "none"}, "notes_on_the_results": {"notes": ["The remaining notes are on the crystal's structure and ground state.", "Learned potentials relaxed some other structures of this formula and put them higher, and DFT didn't calculate them, so one may still be lower."]}, "run_times": {"this_property": ["Our DFT code, r²SCAN DFPT permittivity and Born charges with their ground state (44 atoms, 18 k-points): 6.8 min on 16 vCPUs (AMD EPYC).", "pydefect, image-charge correction: 3 s on 4 vCPUs (Intel Xeon).", "Its runs, timed or not, include those on its reference."]}}